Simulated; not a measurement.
{"fragment": "CH3CH", "formula": "C2H4", "face": "ε-TaN(10-11)", "about": "Part of a network of reactions for the thermal atomic layer deposition of TaN on itself. The slab was cut from the crystal at rev-vdW-DF2's lattice (a = 5.210, c = 2.913 Å), and is 9.2 Å thick, with its lowest 58% of atoms held and N outermost. In rev-vdW-DF2 it had the lowest surface energy of 12 endings with the film's own formula, of 4 low-index faces that aren't polar, each in its smallest cell. In rev-vdW-DF2's tests of this slab with Cl, CO and an adatom, a finer k-mesh than the energies' moved an energy of adsorption by up to 0.02 eV (0.7%), a wider cell (where the site was the same) by 0.006 eV (0.3%), and more held layers by 0.03 eV (1.1%), where the percentages are of those energies' mean size. Vibrations are taken on a rigid slab, so by the reduced mass the stretch of a bond to one of its N, other than H's, can be a quarter or more too low. The film is taken to be this form of the crystal, though it may grow in another, or be amorphous.", "method": "Plane-wave PAW DFT. rev-vdW-DF2 made the structures and vibrations, from starts that learned potentials proposed, and r²SCAN+rVV10, optB88-vdW and RPBE are single points on those structures. optB88-vdW is close kin to rev-vdW-DF2, so their agreement shows little, and RPBE has no dispersion, so it binds large fragments too weakly. A star marks what is adsorbed. Each fragment is alone in its cell on a clean face, where a film that grows is crowded and rough. Energies are electronic, with no zero-point energy unless they say so. The slab is Ta48N48, with its lowest 56 atoms held, in a cell of 1.12 nm² by 25 Å, with a dipole correction. Its k-mesh is 2×2 shifted for structures and 3×3 shifted for energies, which are extrapolated from a Gaussian smearing of 0.2 eV. Each energy had a search for lower electronic states. rev-vdW-DF2's also tested for a magnet, and the other methods have spin only where it found one. Free molecules and solids were relaxed in rev-vdW-DF2 too, in cells and meshes of their own, and each method has one cutoff for them and the slab. Atoms count as bonded within 1.22 times the sum of their covalent radii plus 0.1 Å, and hollows of different stacking aren't told apart. Wavenumbers are with the slab held still, so by the reduced mass the stretch of a bond to one of its atoms is too low, by up to about half where that atom is much the lighter.", "search": "The learned potential PET-MAD relaxed 40 starts, which were made by docking it at random sites. It then tried 16 changes to the lowest. Another learned potential relaxed 96 more starts. DFT relaxed 5 of the proposed structures.", "known_errors": ["Against 9 binding energies of H, O and small molecules on Ru, Rh and Ir, derived from measurements, the mean absolute error was 0.33 eV (29% of the mean size) in rev-vdW-DF2, 0.49 (43%) in r²SCAN+rVV10, 0.33 (29%) in optB88-vdW and 0.29 (25%) in RPBE. In rev-vdW-DF2, all of them were too strong. RPBE's error is mostly that of NH₃ and two alkanes, which it binds too weakly or not at all. In rev-vdW-DF2, 7 differences between them of over 0.2 eV (0.61 on average) were 25% off, and 100% had the right sign. So rev-vdW-DF2 missed our pass mark (0.2 eV and 25%, with differences under 50% off and 85% right in sign). Trends between faces are barely tested. No measured case had a halogen, a precursor or a large ligand, or was on Mo or a compound.", "A random 75 early fragments were searched again, about three times as hard and from another seed. In rev-vdW-DF2 that found a state over 0.1 eV lower (3% of a mean formation energy) in 6 of them, by at most 0.8 eV. The larger ones among them had had about 50 to 65 starts on PET-MAD, where later ones have 112."], "first_starts_that_became_something_else_on_PET-MAD": {"C2H2* + 2 H*": 1}, "formation_energy_eV": {"reaction": "2 CH4(g) → CH3CH* + 2 H2(g)", "rev-vdW-DF2": 0.56, "r²SCAN+rVV10": 0.59, "optB88-vdW": 0.53, "RPBE": 1.33, "range": "0.80 eV, 106% of their mean size (0.06 eV without RPBE)", "signs": "agree"}, "in_rev-vdW-DF2": {"bonded": "C to 3 Ta; C to 1 Ta; H to 1 Ta", "bonds_to_the_slab_Å": {"C1–Ta(s)": [2.14, 2.49, 2.69], "C3–Ta(s)": [2.49], "H6–Ta(s)": [2.12]}, "own_bonds_Å": {"C1–H2": 1.1, "C1–C3": 1.54, "C3–H4": 1.1, "C3–H5": 1.1, "C3–H6": 1.14}, "bader_charge_e": -0.8, "bader_charges_e": {"C1": -0.82, "H2": 0.04, "C3": -0.05, "H4": 0.05, "H5": 0.04, "H6": -0.06}, "work_function_eV": {"clean": 4.28, "with_it": 3.94}, "d_band_centre_of_the_bonded_atoms_when_clean_eV": 0.94, "largest_move_of_a_slab_atom_Å": 0.15, "wavenumbers_cm-1": "102 165 256 326 361 504 594 829 952 968 1157 1335 1381 1513 2541 2941 3001 3012", "poses_and_their_eV_above_it_on_the_structures_mesh": [["C to 3 Ta; C to 1 Ta; H to 1 Ta", 0.0], ["C to 3 Ta; H to 1 Ta", 0.13], ["C to 2 Ta", 0.24], ["C to 2 Ta; C to 1 Ta; H to 1 Ta", 0.28]], "structure_Å": "C1 0.00 0.00 0.75; H2 0.36 -0.93 1.22; C3 -0.17 1.06 1.86; H4 -1.13 0.92 2.38; H5 0.66 1.10 2.57; H6 -0.29 2.14 1.50; Ta(s) 1.60 -0.86 -1.23; Ta(s) -1.79 -0.82 -0.78; Ta(s) 0.26 1.72 -0.50"}, "run_times": ["a search for a fragment's poses with the learned potential PET-MAD (102 atoms): 178 s on 16 vCPUs (AMD EPYC).", "relaxations with a learned potential, and not DFT (102 atoms): 14 s on one shared H100.", "rev-vdW-DF2 relaxation of a slab, 6 runs (96 to 102 atoms): 72 to 413 s each on 16 vCPUs (AMD EPYC, Intel Xeon).", "rev-vdW-DF2 single point on a slab, with a search for lower electronic states, 3 runs (96 to 102 atoms): 51 to 1,028 s each on 16 vCPUs (Intel Xeon).", "r²SCAN+rVV10 single point on a slab, with a search for lower electronic states, 2 runs (96 to 102 atoms): 263 to 514 s each on 16 vCPUs (AMD EPYC, Intel Xeon).", "optB88-vdW single point on a slab, with a search for lower electronic states, 2 runs (96 to 102 atoms): 78 to 143 s each on 16 vCPUs (AMD EPYC).", "RPBE single point on a slab, with a search for lower electronic states, 2 runs (96 to 102 atoms): 75 to 153 s each on 16 vCPUs (AMD EPYC, Intel Xeon).", "rev-vdW-DF2 force constants of an adsorbate by finite differences in the DFT code (102 atoms): 997 s on 16 vCPUs (AMD EPYC)."]}